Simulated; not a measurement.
{"material": "amorphous Ge₁₃Se₅₃S₂₆Te₈", "family": "infrared chalcogenide glasses", "design": {"base": "Se", "second": "Ge", "second_percent": 13, "third": "S", "third_percent": 26, "fourth": "Te", "fourth_percent": 8}, "nominal_atomic_percent": {"Ge": 13.0, "S": 26.0, "Se": 53.0, "Te": 8.0}, "method": "One cell of this glass, which learned potentials quenched from the melt and DFT then relaxed. One cell's values scatter about the glass's. The melts were cooled under a load, which was chosen to bring six trial glasses near their measured densities. So fast a quench leaves more disorder than a real glass has, and the composition may really crystallise or unmix. VASP then calculated the cells in r²SCAN+rVV10 at one k-point, without spin. A cell counts as relaxed if no force is over 0.15 eV/Å. A learned potential proposes how the ions follow a strain or a field, and directions in which it slides are pinned. That can leave one cell's modulus a fifth too high. The moduli are Voigt's averages, an upper bound. Neighbours are counted within 0.4 Å of the sum of their covalent radii but not across four-membered rings, and their means are over the atoms. The mean bond length averages each kind of bond's median. The formation energy is from the elements' crystals and molecules, whose runs had their own cutoff and k-meshes, with no correction. The electrons' responses are plain r²SCAN's. The spectrum is of independent electrons on a finer mesh, with the empty bands raised by HSE06's shift. Tauc's line is fitted where α is 100,000 to 400,000 per cm. The index is at 1550 nm, from that spectrum alone. The index leaves out the defects' absorption, below the Tauc gap or under 0.25 eV in r²SCAN. A nearly gapless cell's index can be a fifth from the others'.", "check_against_measurements": {"summary": "Against measurements on chalcogenide films and glasses, this method's mean error, and its root-mean-square error in a change, were: density 3% low and 4% (32 cases, and 1 with no value); Young's modulus 14% low and 20% (32 cases); index 7% high and 11% (18 cases); dielectric constant κ 4% high and 24% (8 cases, and 2 with no value); Tauc gap 22% low and 29% (27 cases). Over amorphous materials of all sorts, they were 1% high and 2% for 50 bond lengths, and 1% high and 13% for 53 coordination numbers. Between like materials the Tauc gap did no better than predicting no change. There were too few cases to judge dielectric constant κ. No formation energy or thermal conductivity was compared.", "properties": {"density": {"bar": "met", "least_change_taken_as_resolved": "10%"}, "Young's modulus": {"bar": "missed, with an error in a change of 20%, against a bar of 13% and 44% for predicting no change", "least_change_taken_as_resolved": "22%"}, "refractive index": {"bar": "missed, with an error in a change of 11%, against a bar of 3.5% and 22% for predicting no change", "least_change_taken_as_resolved": "13%"}, "mean bond length": {"bar": "missed, with an error in a change of 2.7% among films, against a bar of 2% and 22% for predicting no change", "least_change_taken_as_resolved": "4%"}, "mean coordination number": {"bar": "missed, with an error in a change of 13% (15% among films), against a bar of 10% and 69% for predicting no change", "least_change_taken_as_resolved": "17%"}}, "failed": {"Tauc gap, between like materials": "an error in a change of 29%, against a bar of 9% and 24% for predicting no change"}}, "atoms_in_the_cell": {"Ge": 13, "S": 26, "Se": 53, "Te": 8}, "density_g_per_cm3": 3.882, "youngs_modulus_gpa": 14.271, "mean_coordination": 2.28, "mean_bond_length_angstrom": 2.336, "formation_energy_ev_per_atom": -0.036, "static_dielectric_constant": 7.58, "refractive_index": 2.515, "tauc_gap_ev": 1.611, "bulk_modulus_gpa": 10.788, "shear_modulus_gpa": 5.577, "electronic_dielectric_constant": 6.243, "hse06_gap_between_levels_at_gamma_ev": 1.578, "failures": [], "structure_from_the_learned_potential": {"cubic_cell_side_angstrom": 14.374, "positions_angstrom": {"Ge": [[5.253, 5.089, 4.596], [2.292, 10.29, 13.397], [2.417, 9.201, 6.137], [4.778, 8.381, 12.143], [2.536, 2.66, 4.168], [5.036, 13.961, 3.929], [5.588, 10.544, 5.498], [8.968, 12.358, 11.13], [12.354, 10.707, 10.076], [5.296, 2.558, 2.074], [0.766, 13.181, 13.197], [8.946, 10.227, 8.626], [14.137, 10.959, 7.046]], "S": [[13.967, 0.893, 5.495], [2.189, 13.855, 0.43], [5.628, 6.943, 13.603], [8.17, 10.299, 10.734], [2.552, 8.309, 12.396], [9.951, 4.802, 1.271], [14.371, 6.987, 0.063], [8.389, 11.133, 0.534], [14.117, 8.8, 7.686], [10.31, 4.587, 13.675], [9.491, 6.296, 4.321], [12.898, 1.291, 13.842], [8.918, 4.522, 9.329], [5.034, 7.595, 10.029], [7.047, 7.361, 9.972], [4.499, 8.614, 5.727], [0.614, 10.45, 0.553], [4.542, 14.196, 12.217], [6.532, 5.954, 6.256], [0.769, 0.104, 1.777], [13.64, 11.767, 14.106], [13.5, 9.223, 11.317], [2.076, 8.55, 2.929], [1.069, 8.128, 4.673], [5.164, 13.479, 6.993], [5.512, 11.539, 7.51]], "Se": [[13.745, 12.295, 8.966], [0.177, 2.819, 4.586], [8.502, 5.06, 5.895], [4.499, 13.902, 10.027], [5.184, 6.624, 2.776], [8.871, 3.109, 12.739], [6.107, 1.298, 12.584], [14.113, 0.626, 12.087], [6.742, 14.22, 5.579], [6.448, 3.103, 4.045], [4.584, 11.629, 3.654], [3.005, 0.45, 4.863], [12.103, 5.513, 9.219], [8.575, 13.752, 12.976], [5.546, 10.602, 12.517], [7.991, 13.59, 9.352], [3.022, 3.161, 1.917], [11.569, 3.588, 2.259], [7.64, 9.265, 1.489], [2.995, 2.213, 8.012], [2.41, 0.398, 9.372], [13.314, 12.148, 3.721], [9.564, 1.91, 7.181], [7.853, 2.649, 8.592], [7.831, 9.82, 5.177], [11.238, 8.729, 0.002], [11.277, 12.185, 11.583], [3.158, 4.519, 5.55], [11.266, 7.229, 5.201], [9.386, 12.829, 3.472], [12.625, 5.264, 5.454], [7.707, 5.365, 10.907], [10.397, 2.518, 3.972], [12.759, 7.37, 1.393], [10.231, 11.695, 1.606], [7.778, 8.679, 7.237], [12.479, 14.287, 4.148], [0.012, 2.002, 0.946], [13.188, 1.966, 8.46], [4.329, 10.743, 0.149], [1.853, 11.512, 6.11], [13.859, 4.965, 13.434], [9.009, 12.4, 7.616], [2.932, 6.674, 2.168], [11.145, 9.345, 8.537], [6.34, 3.906, 0.475], [1.837, 8.473, 8.324], [5.554, 0.216, 1.702], [5.014, 3.403, 12.992], [1.873, 11.82, 11.65], [13.688, 5.552, 7.523], [1.578, 4.178, 12.906], [12.321, 10.97, 5.498]], "Te": [[1.716, 5.257, 10.509], [11.616, 7.896, 12.051], [12.565, 3.302, 10.551], [11.304, 0.286, 8.207], [7.95, 7.54, 14.013], [10.174, 1.227, 11.686], [3.922, 4.048, 9.524], [8.768, 0.865, 2.825]]}}, "structure_relaxed_by_dft": {"cubic_cell_side_angstrom": 14.402, "positions_angstrom": {"Ge": [[5.265, 5.089, 4.631], [2.354, 10.328, 13.417], [2.422, 9.187, 6.015], [4.884, 8.466, 12.131], [2.555, 2.645, 4.13], [5.107, 14.051, 3.959], [5.642, 10.556, 5.496], [9.002, 12.36, 11.089], [12.39, 10.682, 10.07], [5.299, 2.609, 2.043], [0.742, 13.175, 13.305], [8.999, 10.225, 8.585], [14.185, 10.928, 7.031]], "S": [[13.999, 0.972, 5.551], [2.152, 13.855, 0.532], [5.789, 7.039, 13.596], [8.197, 10.294, 10.68], [2.651, 8.359, 12.381], [10.063, 4.945, 1.227], [0.059, 6.997, 0.21], [8.36, 11.277, 0.562], [14.123, 8.731, 7.558], [10.239, 4.566, 13.657], [9.415, 6.234, 4.44], [12.865, 1.25, 13.917], [8.804, 4.2, 9.553], [5.155, 7.694, 10.007], [7.138, 7.235, 10.05], [4.521, 8.622, 5.643], [0.672, 10.418, 0.56], [4.512, 14.284, 12.194], [6.459, 5.861, 6.402], [0.688, 0.018, 1.857], [13.681, 11.682, 14.133], [13.611, 9.209, 11.282], [2.349, 8.655, 2.764], [1.128, 8.291, 4.371], [5.106, 13.431, 6.999], [5.6, 11.528, 7.527]], "Se": [[13.803, 12.259, 8.961], [0.208, 2.857, 4.602], [8.443, 4.999, 6.024], [4.464, 13.946, 10.008], [5.377, 6.628, 2.808], [8.897, 2.837, 13.166], [6.021, 1.45, 12.392], [14.128, 0.588, 12.179], [6.709, 14.337, 5.708], [6.442, 3.108, 4.049], [4.7, 11.706, 3.653], [3.004, 0.429, 4.821], [11.909, 5.576, 9.369], [8.491, 13.794, 12.858], [5.596, 10.707, 12.523], [8.1, 13.59, 9.268], [2.994, 3.088, 1.853], [11.668, 3.713, 2.201], [7.746, 9.352, 1.517], [2.843, 2.215, 8.039], [2.344, 0.312, 9.327], [13.397, 12.236, 3.731], [9.65, 1.969, 7.085], [7.776, 2.521, 8.367], [7.873, 9.787, 5.17], [11.33, 8.793, 14.38], [11.301, 12.116, 11.604], [3.114, 4.56, 5.461], [11.156, 7.228, 5.314], [9.467, 12.975, 3.453], [12.564, 5.308, 5.588], [7.515, 5.153, 10.968], [10.482, 2.633, 3.915], [12.829, 7.488, 1.474], [10.253, 11.843, 1.535], [7.808, 8.653, 7.237], [12.545, 14.371, 4.196], [14.317, 1.916, 1.036], [13.168, 2.062, 8.707], [4.388, 10.825, 0.141], [1.901, 11.511, 6.159], [13.834, 4.923, 13.753], [9.147, 12.374, 7.552], [3.167, 6.74, 2.062], [11.182, 9.3, 8.543], [6.266, 3.977, 0.395], [1.818, 8.287, 8.128], [5.658, 0.261, 1.723], [4.832, 3.45, 13.027], [1.938, 11.914, 11.72], [13.521, 5.561, 7.72], [1.437, 4.165, 12.96], [12.387, 10.999, 5.452]], "Te": [[1.535, 5.331, 10.599], [11.815, 7.855, 12.12], [12.389, 3.346, 10.768], [11.342, 0.365, 8.226], [8.082, 7.682, 14.037], [10.237, 1.27, 11.611], [3.686, 4.022, 9.63], [8.852, 0.96, 2.826]]}}, "run_times": ["melt and quench on a learned NEP in LAMMPS, and an anneal on PET-MAD-S 1.6, 6 runs (100 atoms): 1,235 to 1,319 s each on 4 vCPUs (AMD EPYC).", "r²SCAN+rVV10 relaxation in VASP, 6 runs (100 atoms): 481 to 3,545 s each on 16 vCPUs (AMD EPYC, Intel Xeon).", "r²SCAN response to a field in VASP, with no result: 9,535 s on 16 vCPUs (AMD EPYC).", "r²SCAN+rVV10 elastic constants in VASP, 5 runs (100 atoms): 974 to 1,745 s each on 16 vCPUs (AMD EPYC, Intel Xeon).", "HSE06 levels in VASP, 4 runs (100 atoms): 105 to 242 s each on 16 vCPUs (AMD EPYC, Intel Xeon).", "r²SCAN optical spectrum in VASP, 4 runs (100 atoms): 431 to 861 s each on 16 vCPUs (AMD EPYC, Intel Xeon).", "r²SCAN response to a field in VASP, 3 runs (100 atoms): 1,260 to 2,953 s each on 16 vCPUs (AMD EPYC, Intel Xeon).", "r²SCAN+rVV10 force constants in VASP, 3 runs (100 atoms): 581 to 921 s each on 16 vCPUs (AMD EPYC, Intel Xeon).", "r²SCAN+rVV10 elastic constants in VASP, with no result: 1,184 s on 16 vCPUs (AMD EPYC)."]}